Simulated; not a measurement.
{"formula": "CoIr2Ga4", "space_group": "R-3m", "property": "relaxed structure and formation energy", "method": {"name": "r²SCAN", "program": "our DFT code", "known_error": "On magnetic metals in our tests, it missed measured formation enthalpies by 0.08 eV per atom and volumes by 2% on average. Its competing phases and elements may have used any of our builds. Put on one zero, their energies agreed within 0.13 meV per atom in nine of ten, but about one magnetic run in fifty ended in another state."}, "notes": ["A learned potential took the relaxation's first steps, and DFT finished it. No distortion of lower symmetry was looked for, except any that an order of spins or orbitals brings, so the crystal may be unstable against one.", "The values with spin–orbit coupling rest on a further run, with no atom moved and the spins started along c. All the others leave it out. In our tests on six compounds, our DFT code and VASP differed by 0.01 eV per atom on average in the coupling's effect on the formation energy.", "The hull is built from a list of measured and predicted phases of these elements, in the same method. Most of those were relaxed by a learned potential and then loosely by DFT, which in a few left the potential's cell as it was.", "In our tests the cohesive energies of 22 transition metals missed by 0.4 eV per atom on average, and a compound carries its elements' errors in proportion.", "The states at the Fermi level are averaged over about 0.1 eV.", "A label such as Ga1 counts that element's sites, in the structure's order.", "The formation energy is relative to ferromagnetic fcc Co (lower in r²SCAN than its usual form), fcc Ir and α-Ga.", "Our list of phases has no other structure of this formula, so none was compared.", "r²SCAN puts the magnetic metals Cr, Fe and Co too low in energy beside many of their compounds, so one that has been made can seem unstable, most of all where that element is among its competing phases. In our tests, the formation energies of CoSb, Co₂P, Zr₂Co, HfCo₂, FeGe, FeSi and Cr₃Si lay about 0.1 to 0.2 eV per atom above measured ones, but those of Pt's alloys with Cr or Fe (CrPt₃, FePt, FePt₃ and Fe₃Pt) lay about as far below.", "r²SCAN can give a metal moments that are too large, or that the real one lacks, and can choose the wrong order."], "values": {"formation_energy_eV_per_atom": -0.388, "energy_above_hull_meV_per_atom": 42, "cohesive_energy_eV_per_atom": 4.72, "band_gap_eV": 0.0, "states_at_fermi_level_per_eV_per_atom": 0.4, "unenhanced_sommerfeld_coefficient_mJ_per_K2_per_mol_of_atoms": 0.94, "density_g_per_cm3": 11.67, "volume_Å3_per_atom": 14.68, "magnetic_order": "ferromagnetic", "kind_of_order_is_decided_in_this_method": true, "net_moment_μB_per_formula_unit": 1.07, "formation_energy_with_spin_orbit_eV_per_atom": -0.375, "band_gap_with_spin_orbit_eV": 0.0, "states_at_fermi_level_with_spin_orbit_per_eV_per_atom": 0.42, "dimensions_of_bonding": 3, "is_polar": false, "nearest_neighbours_Å": {"Ir–Ga": 2.5, "Co–Ga": 2.6}, "neighbours": {"Co": "8 Ga (2 at 2.60 and 6 at 2.62 Å) and 6 Ir at 2.90 Å", "Ir": "8 Ga at 2.50 to 2.63 Å and 3 Co at 2.90 Å", "Ga1": "4 Ir (1 at 2.53 and 3 at 2.63 Å), 1 Co at 2.60 Å and 6 Ga (3 at 2.86 and 3 at 2.91 Å)", "Ga2": "4 Ir (3 at 2.50 and 1 at 2.58 Å), 3 Co at 2.62 Å and 3 Ga at 2.91 Å"}, "shortest_distances_of_other_pairs_Å": {"Ir–Ir": 4.0}, "lowest_mixture_of_other_formulas": [{"formula": "Ir3Ga5", "space_group": "P-4n2", "share_of_atoms": 0.762, "formation_energy_eV_per_atom": -0.517, "structure_is_from": "the Materials Project"}, {"formula": "CoGa", "space_group": "Pm-3m", "share_of_atoms": 0.191, "formation_energy_eV_per_atom": -0.189, "structure_is_from": "the Materials Project"}, {"formula": "Co", "share_of_atoms": 0.048}], "energy_above_that_mixture_meV_per_atom": 42}, "structure": {"cell": {"a": 4.201, "c": 20.168}, "sites": [["Co", "3a", 0, 0, 0], ["Ir", "6c", 0, 0, 0.2545], ["Ga", "6c", 0, 0, 0.129], ["Ga", "6c", 0, 0, 0.3825]], "relaxed_in": "r²SCAN", "before_relaxation": {"source": "a calculated one from the Alexandria database", "space_group": "R-3m", "cell": {"a": 4.235, "c": 20.286}, "sites": [["Co", "3a", 0, 0, 0], ["Ir", "6c", 0, 0, 0.2547], ["Ga", "6c", 0, 0, 0.1285], ["Ga", "6c", 0, 0, 0.3823]]}}, "run_times": {"relaxation_and_ground_state": ["The learned potential PET-OMat, first guess at the structure, which DFT may not use (7 atoms): 9 s on 4 vCPUs (AMD EPYC).", "Our DFT code, r²SCAN single point, 8 runs: from 7 s (7 atoms, 338 k-points, light settings) to 28 s (7 atoms, 864 k-points, spin-polarised) on 4 vCPUs (AMD EPYC), summing to 1.9 min.", "Our DFT code, r²SCAN single point, 6 runs (spin-polarised): from 17 s (14 atoms, 196 k-points, light settings) to 1.8 min (28 atoms, 216 k-points) on 16 vCPUs (AMD EPYC), summing to 4.2 min.", "Our DFT code, r²SCAN relaxation, 3 runs (spin-polarised, 5 steps): from 9 s (7 atoms, 392 k-points) to 58 s (28 atoms, 105 k-points) on 16 vCPUs (AMD EPYC), summing to 89 s.", "Our DFT code, r²SCAN single point with band energies (7 atoms, 864 k-points, bands at 213 k-points, spin-polarised): 15 s on 16 vCPUs (AMD EPYC).", "Our DFT code, r²SCAN single point with density of states (7 atoms, 196 k-points, 1,568-point k-mesh for the density of states, spin-polarised): 13 s on 16 vCPUs (AMD EPYC).", "Our DFT code, r²SCAN+SOC single point with density of states (7 atoms, 196 k-points, 1,568-point k-mesh for the density of states): 28 s on 16 vCPUs (AMD EPYC).", "Together these used 1.9 vCPU-hours."]}}